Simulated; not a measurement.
{"formula": "Tl2U3TaO12", "space_group": "P-1", "property": "effective masses", "method": {"name": "r²SCAN+U without spin–orbit coupling or phonons, as the bare bands' conductivity masses, averaged over each edge's carriers at 300 K", "program": "The DFT code and BoltzTraP2 26.3.1"}, "notes": ["A carrier's mass is the harmonic mean over directions.", "The distance to the next band is the least at one k-point, among the states within 0.1 eV of the edge.", "A density-of-states mass is that of one band with both spins which would hold as many carriers.", "The moments are held in their order, which a real crystal may have lost at 300 K. Another order, even of nearly the same energy, can halve or double a heavy mass.", "Values are capped at 50 mₑ. A heavier mass is only rough, and the interpolation's noise can make it far too light.", "These masses can depend strongly on the U, and with the same U two codes differed by a quarter in one of our tests. Real carriers in such a crystal may hop as small polarons, which are left out.", "In reality an actinide's 5f bands are much changed by spin–orbit coupling and by correlation, which are left out, so the figures for any edge that is made of them are only a rough guide.", "Coordinates of k are in the reciprocal axes of the conventional cell.", "The remaining notes are on the crystal's structure and ground state.", "The ground state's moments on uranium are the spins alone, without the orbital moments that spin–orbit coupling brings. The real moments on uranium, and their order, may be quite different, or they may vanish.", "An order of f orbitals can distort a crystal far more here than it really does.", "In our tests on UO₂, CeO₂ and CeF₃, the gap in r²SCAN+U was about 1 to 3 eV too narrow (against the measured gaps in Chen and Kaltsoyannis, J. Phys. Chem. C 126, 11426, 2022; Lukens et al., Chemical Science, 2023; and Itoh et al., Journal of Luminescence, 2009).", "With spin–orbit coupling a gap in r²SCAN+U is usually too narrow, so it needn't be nearer the real one than the gap without.", "r²SCAN+U can choose the wrong magnetic order, or give one to a crystal that really has none."], "caution": "Some of these results are doubtful; see the notes after them.", "structure": {"cell": {"a": 7.698, "b": 7.701, "c": 7.716, "alpha": 62.29, "beta": 61.79, "gamma": 61.74}, "sites": [["Tl", "2i", 0.0306, 0.3169, 0.3019], ["U", "1a", 0, 0, 0], ["U", "1e", 0.5, 0.5, 0], ["U", "1f", 0.5, 0, 0.5], ["Ta", "1d", 0.5, 0, 0], ["O", "2i", 0.1825, 0.6786, 0.0589], ["O", "2i", 0.1945, 0.0614, 0.668], ["O", "2i", 0.1997, 0.0597, 0.0641], ["O", "2i", 0.4287, 0.3201, 0.3055], ["O", "2i", 0.4352, 0.2971, 0.9503], ["O", "2i", 0.4398, 0.9499, 0.2964]], "relaxed_in": "r²SCAN+U (U = 1 eV on uranium)", "starting_structure": "a calculated one from the Alexandria database"}, "values": {"electron_mass_mₑ": 36, "electron_masses_by_direction_mₑ": {"at 2° from [01−1]": 17, "at 2° from a": 45, "at 3° from [1−1−1]": "over 50"}, "electron_density_of_states_mass_mₑ": 15, "effective_density_of_conduction_states_at_300_K_per_cm3": 1.5e+21, "conduction_bottom_at": "zone-boundary point k = (0.5, 0.5, 0.5)", "distance_to_the_next_conduction_band_of_its_spin_eV": 0.02, "distance_to_the_conduction_bottom_of_the_other_spin_eV": 0.01, "hole_mass_mₑ": "over 50", "hole_masses_by_direction_mₑ": {"at 11° from [011]": "over 50", "at 10° from [01−1]": "over 50", "at 6° from the normal to the bc plane": "over 50"}, "hole_density_of_states_mass_mₑ": 18, "effective_density_of_valence_states_at_300_K_per_cm3": 2e+21, "valence_top_at": "zone-boundary point k = (0.5, 0, 0)", "distance_to_the_next_valence_band_of_its_spin_eV": 0.88, "distance_to_the_valence_top_of_the_other_spin_eV": 0.87}, "ground_state": {"method": "r²SCAN+U", "program": "dft", "energy_above_hull_meV_per_atom": 52, "magnetic_order": "ferromagnetic", "kind_of_order_is_decided_in_this_method": false}, "notes_on_the_results": {"notes": ["Electrons, whose edge lies at the zone-boundary point k = (0.5, 0.5, 0.5): 16.8 mₑ at 2° from [01−1], 44.7 at 2° from a and 440 at 3° from [1−1−1], with a harmonic mean of 35.6. Their density-of-states mass, that of one band with both spins which would hold as many carriers as all their valleys do, is 15.0 mₑ. At the edge's own wavevector, the next band of its spin lies 0.12 eV higher. Among the states within 0.1 eV of the edge, that vertical distance falls to about 0.02 eV. The other spin's edge lies about 0.01 eV higher.", "Holes, whose edge lies at the zone-boundary point k = (0.5, 0, 0): 430 mₑ at 11° from [011], 570 at 10° from [01−1] and 2000 at 6° from the normal to the bc plane, with a harmonic mean of 650. Their density-of-states mass, that of one band with both spins which would hold as many carriers as all their valleys do, is 18.5 mₑ. At the edge's own wavevector, the next band of its spin lies 1.00 eV lower. Among the states within 0.1 eV of the edge, that vertical distance falls to about 0.88 eV. The other spin's edge lies about 0.87 eV lower.", "The gap of these bands, 1.46 eV, is well under HSE06's, 2.86, so their edges may be other states than the real ones, or have other shapes.", "The remaining notes are on the crystal's structure and ground state.", "The crystal's relaxation moved far from the starting structure.", "The crystal's relaxation began in space group R-3m with 18 atoms in the primitive cell, and didn't keep that symmetry.", "The magnetic order is undecided, since the lowest states are too close to rank with confidence. The spins lie 7.7 Å or more apart and hardly couple, so they would be paramagnetic at all but the lowest temperatures."], "on_the_method": {"known_error": "We have no test on magnets or on bands as narrow as its electrons' and holes', whose masses depend strongly on the functional and the U, and whose real carriers often hop as small polarons."}}, "run_times": {"this_property": ["r²SCAN+U single point with band energies, 4 runs (18 atoms, 144 k-points, spin-polarised): from 2.0 min (bands at 39 k-points) to 4.8 min (bands at 320 k-points) on 16 vCPUs (Intel Xeon), summing to 13 min.", "BoltzTraP2, band interpolation and Boltzmann transport (18 atoms, 11 bands, 113 irreducible k-points): 6 s on 4 vCPUs (AMD EPYC).", "Together these used 3.4 vCPU-hours."]}}